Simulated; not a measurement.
{"formula": "(NH4)3(HSO4)(SO4)", "space_group": "C2", "property": "band gap under pressure", "method": {"name": "r²SCAN+rVV10, from cells of slightly less and more volume with the shape and atoms relaxed, at 0 K", "program": "dft", "known_error": "In our tests of r²SCAN on nine mostly stiff crystals without moments, the gap's dE/d ln V was on average 1.0 eV from the measured one and its dE/dP 7 meV per GPa, though a soft crystal's error per GPa can be many times that."}, "notes": ["Its molecules, chains or layers are only weakly bound to one another, so the modulus, and any slope per GPa, is rough.", "The remaining notes are on the crystal's structure and ground state.", "In a crystal of molecules, the gap in r²SCAN+rVV10 was typically 35 to 45% narrower than by G₀W₀ in our tests."], "caution": "Some of these results are doubtful; see the notes after them.", "structure": {"cell": {"a": 15.013, "b": 5.769, "c": 10.251, "beta": 96.96}, "sites": [["N", "2a", 0, 0, 0], ["N", "2b", 0, 0.4684, 0.5], ["N", "4c", 0.1313, 0.9989, 0.3592], ["N", "4c", 0.1996, 0.5139, 0.8907], ["H", "4c", 0.0256, 0.8957, 0.9333], ["H", "4c", 0.0494, 0.37, 0.5523], ["H", "4c", 0.0296, 0.5672, 0.4348], ["H", "4c", 0.0503, 0.1049, 0.0452], ["H", "4c", 0.0655, 0.966, 0.373], ["H", "4c", 0.1435, 0.916, 0.2734], ["H", "4c", 0.138, 0.1758, 0.3507], ["H", "4c", 0.1795, 0.6841, 0.8825], ["H", "4c", 0.1703, 0.4343, 0.9652], ["H", "4c", 0.1802, 0.4293, 0.8034], ["H", "4c", 0.173, 0.9361, 0.4376], ["H", "4c", 0.2271, 0.4341, 0.3465], ["H", "4c", 0.2324, 0.0056, 0.0888], ["S", "4c", 0.0976, 0.5184, 0.1785], ["S", "4c", 0.1369, 1.0198, 0.6911], ["O", "4c", -0.0001, 0.5309, 0.8357], ["O", "4c", 0.0521, 0.9293, 0.6276], ["O", "4c", 0.139, 0.7319, 0.1333], ["O", "4c", 0.1314, 0.4901, 0.3242], ["O", "4c", 0.1507, 0.9903, 0.8332], ["O", "4c", 0.1308, 0.314, 0.1101], ["O", "4c", 0.153, 0.2598, 0.6513], ["O", "4c", 0.2084, 0.8667, 0.63]], "relaxed_in": "r²SCAN+rVV10", "starting_structure": "a calculated one from the Materials Cloud three-dimensional crystals database, as copied in the data set Massive Atomic Diversity"}, "values": {"gap_slope_with_pressure_meV_per_GPa": 194, "gap_slope_with_log_volume_eV": -4.32, "least_direct_gap_slope_with_log_volume_eV": -4.51, "hydrostatic_bulk_modulus_GPa": 22.3}, "ground_state": {"method": "r²SCAN+rVV10", "program": "dft", "energy_above_hull_meV_per_atom": 13, "band_gap_eV": 5.68, "magnetic_order": "none"}, "notes_on_the_results": {"notes": ["With 2% less and more volume (steps of 0.02 in ln V), and the shape and atoms relaxed, the pressure changes by +0.48 and −0.42 GPa, which is a bulk modulus of 22.3 GPa. Each 1% of volume changes a by 0.19%, b by 0.27% and c by 0.53%, and the angles too.", "The r²SCAN+rVV10 gap changes by +88 meV when squeezed and by −85 meV when stretched, so dE/d ln V is −4.32 eV and dE/dP is 193.7 meV per GPa.", "The least direct gap changes by +92 meV when squeezed and by −89 meV when stretched, so its dE/d ln V is −4.51 eV and its dE/dP is 202.1 meV per GPa.", "Its elastic constants didn't settle whether the structure is mechanically stable, and these results are for it with its symmetry kept.", "The remaining notes are on the crystal's structure and ground state.", "The crystal's relaxation moved far from the starting structure.", "The crystal lies 13 meV per atom above another structure of this formula, in space group P-1."]}, "run_times": {"this_property": ["r²SCAN+rVV10 relaxation in a fixed cell, 7 runs (52 atoms, 108 k-points): from 45 s (3 steps) to 2.6 min (9 steps) on 16 vCPUs (Intel Xeon), summing to 11 min.", "r²SCAN+rVV10 single point with band energies, 3 runs (52 atoms, 24 k-points, bands at 43 k-points): 27 to 31 s each on 16 vCPUs (Intel Xeon), summing to 86 s.", "Together these used 3.4 vCPU-hours."]}}